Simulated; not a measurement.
{"formula": "LiCuNiF6", "space_group": "P4_2nm", "property": "relaxed structure and formation energy", "method": {"name": "r²SCAN+U (U = 2.4 eV on Ni)", "program": "dft", "known_error": "On oxides and halides with a U in our tests, it missed measured formation enthalpies by 0.03 eV per atom and volumes by 1% on average. Its competing phases and elements may have used any of our builds. Put on one zero, their energies agreed within 0.13 meV per atom in nine of ten, but about one magnetic run in fifty ended in another state."}, "notes": ["A learned potential took the relaxation's first steps, and DFT finished it. No distortion of lower symmetry was looked for, except any that an order of spins or orbitals brings, so the crystal may be unstable against one.", "The hull is built from a list of measured and predicted phases of these elements, in the same method. Most of those were relaxed by a learned potential and then loosely by DFT, which in a few left the potential's cell as it was.", "The energies of the metals with a U, and of O₂, F₂ and Cl₂, each have a shift that is fitted to measured formation enthalpies.", "In our tests on fluorides of Cr and Co, the method favoured the metal's higher valence by about 0.2 eV per metal atom, which bears on the energy above the hull.", "A label such as F1 counts that element's sites, in the structure's order.", "The formation energy is relative to bcc Li, fcc Cu, Ni's fitted energy and F₂'s fitted energy.", "Our list of phases has no other structure of this formula, so none was compared.", "r²SCAN+U can choose the wrong magnetic order, or give one to a crystal that really has none."], "caution": "Some of these results are doubtful; see the notes after them.", "values": {"formation_energy_eV_per_atom": -2.262, "energy_above_hull_meV_per_atom": 0, "band_gap_eV": 1.29, "gap_is_direct": false, "least_direct_gap_eV": 1.39, "density_g_per_cm3": 4.3, "volume_Å3_per_atom": 10.42, "magnetic_order": "ferrimagnetic", "kind_of_order_is_decided_in_this_method": true, "net_moment_μB_per_formula_unit": 0.0, "dimensions_of_bonding": 3, "is_polar": true, "nearest_neighbours_Å": {"Cu–F": 1.9, "Ni–F": 1.98, "Li–F": 2.0}, "neighbours": {"Li": "6 F (2 at 2.00 and 4 at 2.01 Å) [LiF₆ octahedron, angles 78 to 99°]", "Cu": "6 F (4 at 1.90 and 2 at 1.91 Å) [CuF₆ octahedron, angles 82 to 97°]", "Ni": "6 F (4 at 1.98 and 2 at 2.00 Å) [NiF₆ octahedron, angles 77 to 99°]", "F1": "1 Cu at 1.91 Å, 1 Li at 2.00 Å and 1 Ni at 2.00 Å", "F2": "1 Cu at 1.90 Å, 1 Ni at 1.98 Å and 1 Li at 2.01 Å", "F3": "1 Cu at 1.90 Å, 1 Ni at 1.98 Å and 1 Li at 2.01 Å"}, "shortest_distances_of_other_pairs_Å": {"Li–Ni": 2.96, "Li–Cu": 2.98, "Cu–Ni": 3.01}, "lowest_mixture_of_other_formulas": [{"formula": "LiCuF4", "space_group": "P2_1/c", "share_of_atoms": 0.667, "formation_energy_eV_per_atom": -2.205, "structure_is_from": "the Materials Project"}, {"formula": "NiF2", "space_group": "P4_2/mnm", "share_of_atoms": 0.333, "formation_energy_eV_per_atom": -2.309, "structure_is_from": "the Materials Project"}], "energy_above_that_mixture_meV_per_atom": -23}, "structure": {"cell": {"a": 4.581, "c": 8.941}, "sites": [["Li", "2a", 0, 0, 0], ["Cu", "2a", 0, 0, 0.3329], ["Ni", "2a", 0, 0, 0.6694], ["F", "4c", 0.1921, 0.1921, 0.4943], ["F", "4c", 0.195, 0.195, 0.1749], ["F", "4c", 0.2068, 0.2068, 0.8318]], "relaxed_in": "r²SCAN+U (U = 2.4 eV on Ni)", "before_relaxation": {"source": "a calculated one from the Alexandria database", "space_group": "P4_2nm", "cell": {"a": 4.649, "c": 9.107}, "sites": [["Li", "2a", 0, 0, 0], ["Cu", "2a", 0, 0, 0.3323], ["Ni", "2a", 0, 0, 0.6691], ["F", "4c", 0.1919, 0.1919, 0.4939], ["F", "4c", 0.193, 0.193, 0.1714], ["F", "4c", 0.2057, 0.2057, 0.8343]]}}, "notes_on_the_results": {"notes": ["Through its 6 F, Li shares edges with 1 Cu and 1 Ni, and corners with 4 Cu and 4 Ni. Through its 6 F, Cu shares edges with 1 Li and 1 Ni, and corners with 4 Li and 4 Ni. Through its 6 F, Ni shares edges with 1 Li and 1 Cu, and corners with 4 Li and 4 Cu.", "The relaxed crystal is itself among the listed phases, one from Alexandria.", "Occupations of the d shells' natural orbitals, out of 1 for each spin, with U = 2.4 eV on Ni: Ni, majority 1.00, 0.99 × 2, 0.98, 0.97 and minority 1.00 × 3, 0.11 × 2.", "The band gap runs from the top of the valence bands at A in the spin of the positive moments to the bottom of the conduction bands at A in the other. The least direct gap within one spin lies at A.", "The crystal has moments on Cu, which has no U, and in our tests on such compounds the gap in r²SCAN+U was typically a third of HSE06's."]}, "run_times": {"relaxation_and_ground_state": ["The learned potential PET-OMat, first guess at the structure, which DFT may not use (18 atoms): 15 s on 4 vCPUs (AMD EPYC).", "r²SCAN+U single point, 15 runs: from 19 s (18 atoms, 75 k-points, light settings) to 80 s (18 atoms, 192 k-points, spin-polarised) on 4 vCPUs (Intel Xeon), summing to 10 min.", "r²SCAN+U single point, 5 runs (36 atoms, 32 k-points, spin-polarised, light settings): 19 to 34 s each on 16 vCPUs (Intel Xeon), summing to 1.9 min.", "r²SCAN+U relaxation, 3 runs (18 atoms, 75 k-points, spin-polarised): from 18 s to 27 s (both of those: 6 steps) on 16 vCPUs (Intel Xeon), summing to 67 s.", "r²SCAN+U single point with band energies, 2 runs (18 atoms, 192 k-points, spin-polarised): 32 s (bands at 25 k-points) and 52 s (bands at 59 k-points) on 16 vCPUs (Intel Xeon).", "Together these used 1.9 vCPU-hours."]}}